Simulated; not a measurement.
{"series": "Scattering at the faces of Mo (bcc), with one adsorbed Cl in the cell", "what_changes": "the face", "about": "These values are gathered from the members' own records, and the series may have further members that aren't given here. A pair of members is compared in the methods that have both. The methods disagree on it if two put it in opposite orders, each by more than any stated margin, and it's otherwise too close to tell if one is within that margin. Signs are counted likewise. A percentage is null where the mean size is within the margin. Agreement between methods doesn't show that they're right.", "quantities": [{"quantity": "the defect's cross-section, in Å²", "methods_and_checks": ["Plane-wave PAW DFT in the DFT code gave the probabilities with which the face reflects each Bloch state at the Fermi level of a half-infinite crystal into each other one. Boltzmann's equation then gave what that costs a current along the face, with the crystal's own band velocities and one mean free path for all states. Nothing is fitted. Structures were relaxed in r²SCAN (with rVV10 under a sheet), in cells about 1 nm wide, but for steps and ordered layers. A learned potential first relaxed any defects and roughness, and annealed or melted any cover that was laid at random, which may have ordered. All methods share those structures. Faces and their endings were chosen by their geometry, and not by their energies. drift_lost is 0 for a face that keeps every electron's velocity along it, and 1 for a diffuse one, and it passes 1 where electrons are turned back. One minus it is the specularity that gives a thick film the same resistivity under Fuchs' boundary condition on this crystal's own Fermi surface. That isn't the one that the free-electron formula would fit, nor the share that keeps its wavevector. The added resistivity times the thickness is for one such face on a film that is much thicker than the mean free path, and doesn't depend on that path. Both are means over the current's directions in the face, unless one is named. A point defect's cross-section is the rise in drift_lost over the flat bare face's, times the area for each defect. The atoms are frozen. Left out are roughness on scales beyond the cell, any conduction by surface states or by a covering layer itself, collisions while an electron lingers at the face, and a thin film's own quantised bands. This method missed its lab check. The main method differed from 14 measured rises in resistivity of thin single-crystal films, of 6 elemental metals, by a factor of 1.8 on average (all too low), with a guessed roughness or cover and the other face diffuse. In the one magnet it was over fourfold too low. It differed from 12 measured effects of covering or roughening a face by a factor of 2.0 on average, and on differences between one metal's covers did hardly better than predicting none. Nearly all of those measurements are from one laboratory. No compound has a firm check. Earlier calculations of scattering at faces missed too. For adsorbates in eight small cells, a cutoff of 570 eV, a thicker slab and a denser self-consistent mesh each moved drift_lost by at most 1.5%, four times the summed k-points by at most 3% (but one bare face's by 7%), and a deeper and finer relaxation by at most 6%. Cells 1.5 times as wide moved it by at most 3% for four rough faces and by +13% for an oxidised one, and raised four lone adsorbates' cross-sections by 0 to 23%. A smearing of 0.2 eV can itself change a face's reflections. Quantum wave packets, in tight-binding models fitted to DFT, were run on wide unrelaxed films 4 to 10 nm thick, with a lifetime of 15 fs. Their rise over the bulk's resistivity was the following multiple of this model's for the same finite film: 1.07 to 1.4 for rough Cu(111) and Cu(100), 1.4 to 1.6 for rough Rh(111), 1.6 to 2.4 for rough Mo(100), 0.8 to 0.9 for flat Cu(111), 1.2 to 1.3 for flat Rh(111), and 1.6 to 1.9 for flat Mo(100). On flat Cu(100) they gave a rise of 2 to 4%, where this model gives under 0.5%."], "members": [{"member": "Mo(110)", "note": "It has one in each 112 Å².", "r²SCAN": 20.5, "PBEsol": 20.2, "LAK": 20.8}, {"member": "Mo(100)", "note": "It has one in each 159 Å². In this cell the flat bare face is reconstructed, with its outermost atoms 0.25 Å rms off the crystal's period. It may differ in another cell or when warm.", "r²SCAN": 8.7, "PBEsol": 8.5, "LAK": 7.6}, {"member": "Mo(211)", "note": "It has one in each 146 Å².", "r²SCAN": 12.2, "PBEsol": 11.0, "LAK": 13.3}, {"member": "Mo(111)", "note": "It has one in each 155 Å².", "r²SCAN": 0.7, "PBEsol": 1.2, "LAK": 1.3}], "agreement": {"margin": 1.5, "all methods": {"on_each_member's_sign": {"agree": 3, "disagree": 0, "too_close_to_tell": 1}, "on_each_pair's_order": {"agree": 6, "disagree": 0}}, "PBEsol against r²SCAN": {"on_each_member's_sign": {"agree": 3, "disagree": 0, "too_close_to_tell": 1}, "on_each_pair's_order": {"agree": 6, "disagree": 0}, "mean_difference": -0.3, "mean_absolute_difference_as_percent_of_the_mean_size": 5.2, "mean_absolute_difference_in_changes_between_members_as_percent_of_their_mean_size": 8.3}, "LAK against r²SCAN": {"on_each_member's_sign": {"agree": 3, "disagree": 0, "too_close_to_tell": 1}, "on_each_pair's_order": {"agree": 6, "disagree": 0}, "mean_difference": 0.225, "mean_absolute_difference_as_percent_of_the_mean_size": 7.4, "mean_absolute_difference_in_changes_between_members_as_percent_of_their_mean_size": 11.0}}}, {"quantity": "the rise in resistivity times thickness for one defect on each nm², in µΩ cm nm", "methods_and_checks": ["Plane-wave PAW DFT in the DFT code gave the probabilities with which the face reflects each Bloch state at the Fermi level of a half-infinite crystal into each other one. Boltzmann's equation then gave what that costs a current along the face, with the crystal's own band velocities and one mean free path for all states. Nothing is fitted. Structures were relaxed in r²SCAN (with rVV10 under a sheet), in cells about 1 nm wide, but for steps and ordered layers. A learned potential first relaxed any defects and roughness, and annealed or melted any cover that was laid at random, which may have ordered. All methods share those structures. Faces and their endings were chosen by their geometry, and not by their energies. drift_lost is 0 for a face that keeps every electron's velocity along it, and 1 for a diffuse one, and it passes 1 where electrons are turned back. One minus it is the specularity that gives a thick film the same resistivity under Fuchs' boundary condition on this crystal's own Fermi surface. That isn't the one that the free-electron formula would fit, nor the share that keeps its wavevector. The added resistivity times the thickness is for one such face on a film that is much thicker than the mean free path, and doesn't depend on that path. Both are means over the current's directions in the face, unless one is named. A point defect's cross-section is the rise in drift_lost over the flat bare face's, times the area for each defect. The atoms are frozen. Left out are roughness on scales beyond the cell, any conduction by surface states or by a covering layer itself, collisions while an electron lingers at the face, and a thin film's own quantised bands. This method missed its lab check. The main method differed from 14 measured rises in resistivity of thin single-crystal films, of 6 elemental metals, by a factor of 1.8 on average (all too low), with a guessed roughness or cover and the other face diffuse. In the one magnet it was over fourfold too low. It differed from 12 measured effects of covering or roughening a face by a factor of 2.0 on average, and on differences between one metal's covers did hardly better than predicting none. Nearly all of those measurements are from one laboratory. No compound has a firm check. Earlier calculations of scattering at faces missed too. For adsorbates in eight small cells, a cutoff of 570 eV, a thicker slab and a denser self-consistent mesh each moved drift_lost by at most 1.5%, four times the summed k-points by at most 3% (but one bare face's by 7%), and a deeper and finer relaxation by at most 6%. Cells 1.5 times as wide moved it by at most 3% for four rough faces and by +13% for an oxidised one, and raised four lone adsorbates' cross-sections by 0 to 23%. A smearing of 0.2 eV can itself change a face's reflections. Quantum wave packets, in tight-binding models fitted to DFT, were run on wide unrelaxed films 4 to 10 nm thick, with a lifetime of 15 fs. Their rise over the bulk's resistivity was the following multiple of this model's for the same finite film: 1.07 to 1.4 for rough Cu(111) and Cu(100), 1.4 to 1.6 for rough Rh(111), 1.6 to 2.4 for rough Mo(100), 0.8 to 0.9 for flat Cu(111), 1.2 to 1.3 for flat Rh(111), and 1.6 to 1.9 for flat Mo(100). On flat Cu(100) they gave a rise of 2 to 4%, where this model gives under 0.5%."], "members": [{"member": "Mo(110)", "note": "It has one in each 112 Å².", "r²SCAN": 2.16, "PBEsol": 2.07, "LAK": 2.27}, {"member": "Mo(100)", "note": "It has one in each 159 Å². In this cell the flat bare face is reconstructed, with its outermost atoms 0.25 Å rms off the crystal's period. It may differ in another cell or when warm.", "r²SCAN": 1.11, "PBEsol": 1.04, "LAK": 1.03}, {"member": "Mo(211)", "note": "It has one in each 146 Å².", "r²SCAN": 1.4, "PBEsol": 1.23, "LAK": 1.58}, {"member": "Mo(111)", "note": "It has one in each 155 Å².", "r²SCAN": 0.08, "PBEsol": 0.14, "LAK": 0.15}], "agreement": {"margin": 0.2, "all methods": {"on_each_member's_sign": {"agree": 3, "disagree": 0, "too_close_to_tell": 1}, "on_each_pair's_order": {"agree": 5, "disagree": 0, "too_close_to_tell": 1}}, "PBEsol against r²SCAN": {"on_each_member's_sign": {"agree": 3, "disagree": 0, "too_close_to_tell": 1}, "on_each_pair's_order": {"agree": 5, "disagree": 0, "too_close_to_tell": 1}, "mean_difference": -0.0675, "mean_absolute_difference_as_percent_of_the_mean_size": 8.2, "mean_absolute_difference_in_changes_between_members_as_percent_of_their_mean_size": 10.9}, "LAK against r²SCAN": {"on_each_member's_sign": {"agree": 3, "disagree": 0, "too_close_to_tell": 1}, "on_each_pair's_order": {"agree": 6, "disagree": 0}, "mean_difference": 0.07, "mean_absolute_difference_as_percent_of_the_mean_size": 9.3, "mean_absolute_difference_in_changes_between_members_as_percent_of_their_mean_size": 12.6}}}]}